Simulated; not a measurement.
{"formula": "Ba3CaPa2O9", "space_group": "P-3m1", "property": "relaxed structure and formation energy", "method": {"name": "r²SCAN", "program": "dft", "known_error": "On compounds of Pa to Cm in our tests, with or without rVV10, it missed over 50 measured formation enthalpies by 0.07 to 0.08 eV per atom and 147 volumes by 2.2% on average. Its competing phases and elements may have used any of our builds. Put on one zero, their energies agreed within 0.13 meV per atom in nine of ten, but about one magnetic run in fifty ended in another state."}, "notes": ["A learned potential took the relaxation's first steps, and DFT finished it. No distortion of lower symmetry was looked for, except any that an order of spins or orbitals brings, so the crystal may be unstable against one.", "The values with spin–orbit coupling rest on a further run, with no atom moved. All the others leave it out. With Pa to Cm we haven't tested the coupling's effect on the formation energy against measurement, and it can differ much between functionals and between programs.", "The hull is built from a list of measured and predicted phases of these elements, in the same method. Most of those were relaxed by a learned potential and then loosely by DFT, which in a few left the potential's cell as it was.", "In our tests the cohesive energies of Th to Cm missed by up to 1 eV per atom.", "A label such as Ba1 counts that element's sites, in the structure's order.", "The formation energy is relative to bcc Ba, fcc Ca, tetragonal Pa and O₂ molecules.", "Our list of phases has no other structure of this formula, so none was compared.", "Few compounds of Pa have been made, so a missing competing phase is likelier than usual.", "Protactinium has no stable isotope, so this crystal is radioactive.", "Where empty 5f levels set the gap, that in r²SCAN can be far narrower than a hybrid functional's, and we haven't tested it against measurement.", "With spin–orbit coupling a gap in r²SCAN is usually too narrow, so it needn't be nearer the real one than the gap without."], "structure": {"cell": {"a": 6.235, "c": 7.674}, "sites": [["Ba", "1a", 0, 0, 0], ["Ba", "2d", "1/3", "2/3", 0.3551], ["Ca", "1b", 0, 0, 0.5], ["Pa", "2d", "1/3", "2/3", 0.8304], ["O", "3e", 0.5, 0, 0], ["O", "6i", 0.1732, 0.8268, 0.6722]], "relaxed_in": "r²SCAN", "before_relaxation": {"source": "a calculated one from the Alexandria database", "space_group": "P-3m1", "cell": {"a": 6.289, "c": 7.727}, "sites": [["Ba", "1a", 0, 0, 0], ["Ba", "2d", "1/3", "2/3", 0.355], ["Ca", "1b", 0, 0, 0.5], ["Pa", "2d", "1/3", "2/3", 0.8312], ["O", "3e", 0.5, 0, 0], ["O", "6i", 0.1736, 0.8264, 0.673]]}}, "values": {"formation_energy_eV_per_atom": -3.526, "energy_above_hull_meV_per_atom": 3, "cohesive_energy_eV_per_atom": 6.63, "band_gap_eV": 3.68, "gap_is_direct": false, "least_direct_gap_eV": 3.78, "density_g_per_cm3": 6.8, "volume_Å3_per_atom": 17.23, "magnetic_order": "none", "formation_energy_with_spin_orbit_eV_per_atom": -3.541, "band_gap_with_spin_orbit_eV": 3.38, "least_direct_gap_with_spin_orbit_eV": 3.46, "dimensions_of_bonding": 3, "is_polar": false, "nearest_neighbours_Å": {"Pa–O": 2.11, "Ca–O": 2.29, "Ba–O": 2.99}, "neighbours": {"Ba1": "12 O (6 at 3.12 and 6 at 3.13 Å) [BaO₁₂ cuboctahedron]", "Ba2": "12 O (3 at 2.99, 6 at 3.13 and 3 at 3.27 Å) [BaO₁₂ cuboctahedron]", "Ca": "6 O at 2.29 Å [CaO₆ octahedron]", "Pa": "6 O (3 at 2.11 and 3 at 2.22 Å) [PaO₆ octahedron]", "O1": "2 Pa at 2.22 Å (180° apart) and 4 Ba (2 at 3.12 and 2 at 3.27 Å)", "O2": "1 Pa at 2.11 Å, 1 Ca at 2.29 Å and 4 Ba (1 at 2.99 and 3 at 3.13 Å)"}, "shortest_distances_of_other_pairs_Å": {"Ba–Pa": 3.65, "Ba–Ca": 3.77}, "lowest_mixture_of_other_formulas": [{"formula": "Ba4Pa2O9", "space_group": "P2_1/c", "share_of_atoms": 0.5, "formation_energy_eV_per_atom": -3.489, "structure_is_by_analogy": true}, {"formula": "Ba2Pa2O7", "space_group": "Imma", "share_of_atoms": 0.367, "formation_energy_eV_per_atom": -3.695, "structure_is_by_analogy": true}, {"formula": "CaO", "space_group": "Fm-3m", "share_of_atoms": 0.133, "formation_energy_eV_per_atom": -3.219, "structure_is_from": "the Materials Project"}], "energy_above_that_mixture_meV_per_atom": 3}, "notes_on_the_results": {"notes": ["Through its 12 O, Ba1 shares faces with 6 Ba, 2 Ca and 6 Pa, and corners with 12 Ba. Through its 12 O, Ba2 shares faces with 6 Ba, 3 Ca and 5 Pa, and corners with 12 Ba. Through its 6 O, Ca shares faces with 8 Ba, and corners with 6 Pa. Through its 6 O, Pa shares faces with 8 Ba, and corners with 3 Ca and 3 Pa (Pa–O–Pa 180°).", "The relaxed crystal is itself among the listed phases, one from Alexandria.", "No moments survive from a start with parallel spins.", "The band gap is indirect, from K to L. The least direct gap lies at M."]}, "run_times": {"relaxation_and_ground_state": ["The learned potential PET-MAD, first guess at the structure, which DFT may not use (15 atoms): 16 s on 4 vCPUs (AMD EPYC).", "r²SCAN single point, 3 runs (15 atoms): from 11 s (36 k-points) to 23 s (144 k-points) on 4 vCPUs (Intel Xeon), summing to 52 s.", "r²SCAN relaxation (15 atoms, 36 k-points, 5 steps): 15 s on 4 vCPUs (Intel Xeon).", "r²SCAN single point with band energies, 2 runs (15 atoms, 36 k-points): 17 s (bands at 19 k-points) and 20 s (bands at 39 k-points) on 4 vCPUs (Intel Xeon).", "r²SCAN+SOC single point with band energies, 2 runs (15 atoms, 36 k-points): 8 s (bands at 9 k-points) and 23 s (with a search for the band edges over many further k-points) on 16 vCPUs (Intel Xeon).", "Together these used 16 vCPU-minutes."]}}